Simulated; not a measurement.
{"formula": "K3NaMn2Cl9", "space_group": "P-3m1", "property": "Bader charges", "method": {"name": "r²SCAN+U+rVV10 (U = 1.7 eV on Mn), with Bader's analysis of the density", "program": "our DFT code", "known_error": "In our tests on over 100 crystals, our DFT code's and VASP's mean charges of an element differed by 0.01 e in the median, and by about 0.3 e at most, in perchlorates, where our DFT code's match a calculation with all the electrons."}, "notes": ["A Bader charge is not an oxidation state: in a salt it's usually smaller, and in an alloy it also counts how the atoms share the space.", "Our own script averages the atoms' charges, and gives any maximum of the density on a bond between two like atoms of a non-metal or metalloid to those atoms.", "Electrons between the atoms, as in an electride, count as an atom's unless the density has a maximum there.", "The remaining notes are on the crystal's structure and ground state.", "r²SCAN+U+rVV10 can choose the wrong magnetic order, or give one to a crystal that really has none."], "caution": "The crystal's structure or ground state is in some doubt; see the notes after the results.", "structure": {"cell": {"a": 7.042, "c": 8.731}, "sites": [["K", "1a", 0, 0, 0], ["K", "2d", "1/3", "2/3", 0.3476], ["Na", "1b", 0, 0, 0.5], ["Mn", "2d", "1/3", "2/3", 0.8341], ["Cl", "3e", 0.5, 0, 0], ["Cl", "6i", 0.1713, 0.8287, 0.6815]], "relaxed_in": "r²SCAN+U+rVV10 (U = 1.7 eV on Mn)", "starting_structure": "a calculated one from the Alexandria database"}, "values": {"mean_charges_e": {"K": 0.9, "Na": 0.87, "Mn": 1.54, "Cl": -0.74}, "mean_basin_volumes_Å3": {"K": 22.9, "Na": 8.0, "Mn": 10.0, "Cl": 30.9}}, "ground_state": {"method": "r²SCAN+U+rVV10", "program": "our DFT code", "energy_above_hull_meV_per_atom": 32, "magnetic_order": "ferromagnetic", "kind_of_order_is_decided_in_this_method": false}, "notes_on_the_results": {"notes": ["The remaining notes are on the crystal's structure and ground state.", "The magnetic order is undecided, since the lowest states are too close to rank with confidence.", "The Mn ions lie on a symmetry axis and, by a rough count from the net moment, may have their d level partly filled, and no run started from a Jahn–Teller distortion that alternates from ion to ion. So r²SCAN+U+rVV10 could have missed a gap that needs such a distortion, or an order of the orbitals or charges.", "The ground state's Fermi level lies about 0.2 eV below a gap of about 3.1 eV, with 1 hole between them for every 15 atoms.", "The crystal comes out as a metal with its U, which suits insulators: a U favours moments, and an order of charges or orbitals that would open a gap can be missed."]}, "run_times": {"this_property": ["Our DFT code, r²SCAN+U+rVV10 single point with Bader charges (15 atoms, 288 k-points, spin-polarised): 45 s on 16 vCPUs (Intel Xeon)."]}}